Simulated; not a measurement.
{"formula": "Y2Ni4IrGe3", "space_group": "P-4m2", "property": "Bader charges", "method": {"name": "r²SCAN, with Bader's analysis of the density", "program": "our DFT code", "known_error": "In our tests on over 100 crystals, our DFT code's and VASP's mean charges of an element differed by 0.01 e in the median, and by about 0.3 e at most, in perchlorates, where our DFT code's match a calculation with all the electrons."}, "notes": ["Sites are numbered by element in the order of the structure's list, and are given only where an element's atoms differ by 0.05 e or more.", "A Bader charge is not an oxidation state: in a salt it's usually smaller, and in an alloy it also counts how the atoms share the space.", "Our own script averages the atoms' charges, and gives any maximum of the density on a bond between two like atoms of a non-metal or metalloid to those atoms.", "Electrons between the atoms, as in an electride, count as an atom's unless the density has a maximum there.", "The values leave out spin–orbit coupling."], "structure": {"cell": {"a": 3.972, "c": 9.99}, "sites": [["Y", "2g", 0, 0.5, 0.2499], ["Ni", "1a", 0, 0, 0], ["Ni", "1b", 0.5, 0.5, 0], ["Ni", "2g", 0, 0.5, 0.6407], ["Ir", "1c", 0.5, 0.5, 0.5], ["Ge", "1d", 0, 0, 0.5], ["Ge", "2g", 0, 0.5, 0.8727]], "relaxed_in": "r²SCAN", "starting_structure": "a calculated one from the Alexandria database"}, "values": {"mean_charges_e": {"Y": 1.77, "Ni": -0.4, "Ir": -0.96, "Ge": -0.33}, "charges_of_unlike_sites_e": {"Ni1": -0.35, "Ni2": -0.34, "Ni3": -0.46, "Ge1": -0.06, "Ge2": -0.46}, "mean_basin_volumes_Å3": {"Y": 14.7, "Ni": 14.0, "Ir": 20.8, "Ge": 17.1}}, "ground_state": {"method": "r²SCAN", "program": "our DFT code", "energy_above_hull_meV_per_atom": 79, "magnetic_order": "none"}, "run_times": {"this_property": ["Our DFT code, r²SCAN single point with Bader charges (10 atoms, 588 k-points): 67 s on 4 vCPUs (AMD EPYC)."]}}